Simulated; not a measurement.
{"formula": "BaSr2Bi2", "space_group": "P-3m1", "property": "refractive index and optical absorption", "method": {"name": "r²SCAN+rVV10 by independent particles, moved to HSE06's gap, without excitons, local fields, phonons or spin–orbit coupling", "program": "dft", "known_error": "In our tests on 54 crystals with direct gaps over 1.2 eV, it missed the refractive index measured below the gap by 3% on average, while Abbe numbers were about a quarter too high, and absorption near the edge was often only half the measured."}, "notes": ["If p, d or f levels of Bi form a band edge, spin–orbit coupling mixes them, which can shrink the spread between polarisations.", "The onsets share the error of HSE06's gap. In our tests on 56 compounds of Tl, Pb or Bi, HSE06 without spin–orbit coupling missed the measured gap by 0.5 eV on average, and was usually too wide.", "The remaining notes are on the crystal's structure and ground state.", "Without spin–orbit coupling, the gap in r²SCAN+rVV10 of a compound of Pb, Bi or Po can be far wider than the real one, as it is in PbTe and Bi₂Te₃.", "With spin–orbit coupling a gap in r²SCAN+rVV10 is usually too narrow, so it needn't be nearer the real one than the gap without."], "caution": "Some of these results are doubtful; see the notes after them.", "structure": {"cell": {"a": 5.523, "c": 8.289}, "sites": [["Ba", "1a", 0, 0, 0], ["Sr", "2d", "1/3", "2/3", 0.3486], ["Bi", "2d", "1/3", "2/3", 0.768]], "relaxed_in": "r²SCAN+rVV10", "starting_structure": "a calculated one from the Alexandria database"}, "values": {"refractive_index_at_long_wavelengths": 2.93, "electronic_permittivity": 8.56, "refractive_index_at_589_nm": 4.08, "refractive_index_at_589_nm_by_polarisation": {"across c": 4.05, "along c": 4.14}, "birefringence_at_long_wavelengths": 0.076, "birefringence_at_589_nm": 0.09, "abbe_number": null, "onset_of_direct_absorption_at_1_per_μm_eV": 1.59, "onset_above_band_gap_eV": 0.25, "onset_of_direct_absorption_at_10_per_μm_eV": 1.95, "direct_absorption_at_589_nm_per_μm": 26, "efficiency_of_an_ideal_solar_cell_0.5_μm_thick_by_direct_absorption_percent": 27.2}, "ground_state": {"method": "r²SCAN+rVV10", "program": "dft", "energy_above_hull_meV_per_atom": 6, "magnetic_order": "none"}, "notes_on_the_results": {"notes": ["Every transition is moved up by 0.01 eV, which makes the least direct gap 1.34 eV, as in HSE06. That is also its band gap.", "The transition across r²SCAN+rVV10's least direct gap, at Γ, is allowed: its Kane energy 2|p|²/m is 3.25 eV, as a mean over polarisations (0.00 across c and 9.7 along c).", "Some polarisation reaches 1 per μm at 1.37 eV, and at 1.77 eV all of them do, a spread of 0.39 eV. By axis, it is first reached at 1.77 eV across c and 1.37 eV along c.", "Up to 8 eV, the mean ε₂, smoothed, has peaks of 13 at 2.7 eV and 2.4 at 7.7 eV.", "Light of 589 nm lies above the direct gap, so the index there is the real part of a complex one, which we haven't tested and which can change fast with the wavelength. The mean index doesn't rise from 656 nm to 486, where it is 3.99 and 3.48, so it has no Abbe number.", "Sunlight (AM1.5G) offers 35.0 mA/cm² above the band gap of 1.34 eV, of which a film 500 nm thick on a mirror, with no reflection at its front, absorbs 28.5. With only the radiative loss of a perfect absorber with that gap, a film's efficiency would be 27.2%.", "Spin–orbit coupling, which is left out, narrows the least direct gap by 0.33 eV, and may move the onsets by as much. A solar cell's efficiency could be far from this one."]}, "run_times": {"this_property": ["HSE06 single point with band energies (5 atoms, 100 k-points, bands at 5 k-points): 21 s on 16 vCPUs (AMD EPYC).", "r²SCAN+rVV10 single point with independent-particle optics, 2 runs (5 atoms, 100 k-points): 14 s (1 k-point for the optics, 25 empty bands) and 2.8 min (52 empty bands) on 4 vCPUs (AMD EPYC).", "Together these used 18 vCPU-minutes."]}}